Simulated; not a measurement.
{"formula": "MgIn2O4", "space_group": "P4_122", "property": "Raman spectrum", "method": {"name": "harmonic modes at Γ, from force constants, Born charges and Raman tensors by perturbation theory in r²SCAN, with Placzek's formula for a powder's areas at 532 nm and 300 K, off resonance", "program": "The DFT code, with our own scripts for the modes, their symmetries and their areas", "known_error": "In our tests on 40 insulators, half of 110 measured Raman lines were met within 1.4%, and nine in ten within 7%; the line of largest area was the one that is measured strongest in 8 of 10 crystals (whose spectra we took from memory), and no efficiency was set against a measured one."}, "notes": ["Strongest means of largest area. Widths aren't calculated, and a narrow line may stand taller.", "Only a few kinds of bond are examined in naming a mode's motion, so it may also stretch others.", "Polar modes are given at their transverse frequencies, with only the Raman area that is scattered within about 15 cm⁻¹ of those. Their longitudinal and oblique waves scatter at other frequencies, and are left out of the lines, the total and the shares.", "The remaining notes are on the crystal's structure and ground state.", "The gap of an oxide of Zn, Cd, In or tetravalent Sn in r²SCAN is often half the real one."], "caution": "Some of these results are doubtful; see the notes after them.", "values": {"lines_allowed_by_symmetry": 50, "strongest_line_cm-1": 667, "strongest_line_percent_of_area": 23, "strongest_line_efficiency_1e-9_per_cm_per_sr": 77, "total_efficiency_1e-9_per_cm_per_sr": 340, "lines": [{"frequency_cm-1": 87, "symmetry": "B1", "area_percent_of_strongest": "<1", "kinetic_energy_and_motion": "In 92%"}, {"frequency_cm-1": 99, "symmetry": "A1", "area_percent_of_strongest": 1, "kinetic_energy_and_motion": "In 87%"}, {"frequency_cm-1": 102, "symmetry": "B2", "area_percent_of_strongest": "<1", "kinetic_energy_and_motion": "In 82%"}, {"frequency_cm-1": 117, "symmetry": "E", "area_percent_of_strongest": "<1", "kinetic_energy_and_motion": "In 88%"}, {"frequency_cm-1": 134, "symmetry": "E", "area_percent_of_strongest": "<1", "kinetic_energy_and_motion": "In 85%"}, {"frequency_cm-1": 135, "symmetry": "B2", "area_percent_of_strongest": 1, "kinetic_energy_and_motion": "In 87%"}, {"frequency_cm-1": 141, "symmetry": "E", "area_percent_of_strongest": 3, "kinetic_energy_and_motion": "In 89%"}, {"frequency_cm-1": 143, "symmetry": "B1", "area_percent_of_strongest": 1, "kinetic_energy_and_motion": "In 90%"}, {"frequency_cm-1": 150, "symmetry": "B1", "area_percent_of_strongest": "<1", "kinetic_energy_and_motion": "In 65%, Mg 21%"}, {"frequency_cm-1": 154, "symmetry": "E", "area_percent_of_strongest": 2, "kinetic_energy_and_motion": "In 88%"}, {"frequency_cm-1": 185, "symmetry": "B2", "area_percent_of_strongest": "<1", "kinetic_energy_and_motion": "In 79%, O 15%"}, {"frequency_cm-1": 190, "symmetry": "E", "area_percent_of_strongest": "<1", "kinetic_energy_and_motion": "In 77%"}, {"frequency_cm-1": 199, "symmetry": "A1", "area_percent_of_strongest": 13, "kinetic_energy_and_motion": "In 92%"}, {"frequency_cm-1": 246, "symmetry": "E", "area_percent_of_strongest": "<1", "kinetic_energy_and_motion": "Mg 56%, O 28%, In 16%"}, {"frequency_cm-1": 270, "symmetry": "B1", "area_percent_of_strongest": "<1", "kinetic_energy_and_motion": "Mg 51%, In 27%, O 22%"}, {"frequency_cm-1": 282, "symmetry": "B2", "area_percent_of_strongest": "<1", "kinetic_energy_and_motion": "Mg 63%, O 31%"}, {"frequency_cm-1": 283, "symmetry": "E", "area_percent_of_strongest": "<1", "kinetic_energy_and_motion": "O 96%; stretches Mg–O"}, {"frequency_cm-1": 295, "symmetry": "A1", "area_percent_of_strongest": 7, "kinetic_energy_and_motion": "O 58%, Mg 37%"}, {"frequency_cm-1": 301, "symmetry": "E", "area_percent_of_strongest": "<1", "kinetic_energy_and_motion": "O 76%"}, {"frequency_cm-1": 302, "symmetry": "B2", "area_percent_of_strongest": "<1", "kinetic_energy_and_motion": "O 82%"}, {"frequency_cm-1": 320, "symmetry": "A1", "area_percent_of_strongest": 12, "kinetic_energy_and_motion": "O 61%, Mg 35%"}, {"frequency_cm-1": 330, "symmetry": "E", "area_percent_of_strongest": "<1", "kinetic_energy_and_motion": "Mg 46%, O 38%, In 16%"}, {"frequency_cm-1": 343, "symmetry": "B1", "area_percent_of_strongest": "<1", "kinetic_energy_and_motion": "O 82%, Mg 16%; stretches Mg–O"}, {"frequency_cm-1": 356, "symmetry": "B2", "area_percent_of_strongest": 3, "kinetic_energy_and_motion": "O 74%, Mg 23%; stretches Mg–O"}, {"frequency_cm-1": 360, "symmetry": "E", "area_percent_of_strongest": "<1", "kinetic_energy_and_motion": "Mg 62%, O 28%; stretches Mg–O"}, {"frequency_cm-1": 366, "symmetry": "A1", "area_percent_of_strongest": 35, "kinetic_energy_and_motion": "O 84%; stretches Mg–O and In–O"}, {"frequency_cm-1": 375, "symmetry": "E", "area_percent_of_strongest": "<1", "kinetic_energy_and_motion": "O 75%, Mg 20%; stretches Mg–O"}, {"frequency_cm-1": 388, "symmetry": "E", "area_percent_of_strongest": "<1", "kinetic_energy_and_motion": "O 69%, Mg 27%; stretches Mg–O"}, {"frequency_cm-1": 390, "symmetry": "B2", "area_percent_of_strongest": 1, "kinetic_energy_and_motion": "O 80%, In 17%; stretches In–O"}, {"frequency_cm-1": 402, "symmetry": "B1", "area_percent_of_strongest": "<1", "kinetic_energy_and_motion": "O 92%; stretches In–O"}, {"frequency_cm-1": 420, "symmetry": "E", "area_percent_of_strongest": "<1", "kinetic_energy_and_motion": "O 78%, Mg 20%; stretches Mg–O and In–O"}, {"frequency_cm-1": 426, "symmetry": "E", "area_percent_of_strongest": "<1", "kinetic_energy_and_motion": "O 96%; stretches In–O"}, {"frequency_cm-1": 433, "symmetry": "B2", "area_percent_of_strongest": "<1", "kinetic_energy_and_motion": "Mg 88%; stretches Mg–O"}, {"frequency_cm-1": 438, "symmetry": "A1", "area_percent_of_strongest": 29, "kinetic_energy_and_motion": "O 95%; stretches Mg–O and In–O"}, {"frequency_cm-1": 444, "symmetry": "B1", "area_percent_of_strongest": "<1", "kinetic_energy_and_motion": "O 93%; stretches In–O"}, {"frequency_cm-1": 457, "symmetry": "E", "area_percent_of_strongest": 2, "kinetic_energy_and_motion": "O 94%; stretches In–O"}, {"frequency_cm-1": 470, "symmetry": "B2", "area_percent_of_strongest": "<1", "kinetic_energy_and_motion": "O 97%; stretches In–O"}, {"frequency_cm-1": 477, "symmetry": "B1", "area_percent_of_strongest": "<1", "kinetic_energy_and_motion": "O 88%; stretches Mg–O and In–O"}, {"frequency_cm-1": 481, "symmetry": "E", "area_percent_of_strongest": "<1", "kinetic_energy_and_motion": "O 78%, Mg 17%"}, {"frequency_cm-1": 506, "symmetry": "A1", "area_percent_of_strongest": 98, "kinetic_energy_and_motion": "O 94%; stretches In–O"}, {"frequency_cm-1": 524, "symmetry": "B1", "area_percent_of_strongest": 8, "kinetic_energy_and_motion": "O 95%; stretches In–O"}, {"frequency_cm-1": 532, "symmetry": "B2", "area_percent_of_strongest": "<1", "kinetic_energy_and_motion": "O 93%; stretches In–O"}, {"frequency_cm-1": 539, "symmetry": "E", "area_percent_of_strongest": "<1", "kinetic_energy_and_motion": "O 92%; stretches In–O"}, {"frequency_cm-1": 540, "symmetry": "A1", "area_percent_of_strongest": 24, "kinetic_energy_and_motion": "O 94%; stretches In–O"}, {"frequency_cm-1": 552, "symmetry": "E", "area_percent_of_strongest": 64, "kinetic_energy_and_motion": "O 96%; stretches In–O"}, {"frequency_cm-1": 574, "symmetry": "B1", "area_percent_of_strongest": 23, "kinetic_energy_and_motion": "O 96%; stretches In–O"}, {"frequency_cm-1": 624, "symmetry": "E", "area_percent_of_strongest": 1, "kinetic_energy_and_motion": "O 96%; stretches In–O"}, {"frequency_cm-1": 650, "symmetry": "B2", "area_percent_of_strongest": "<1", "kinetic_energy_and_motion": "O 99%; stretches In–O"}, {"frequency_cm-1": 651, "symmetry": "E", "area_percent_of_strongest": "<1", "kinetic_energy_and_motion": "O 94%; stretches In–O"}, {"frequency_cm-1": 667, "symmetry": "A1", "area_percent_of_strongest": 100, "kinetic_energy_and_motion": "O 100%; stretches In–O"}], "optical_modes_by_where_symmetry_allows_them": {"Raman": "9A1 + 10B1 + 11B2", "infrared": "11A2", "Raman and infrared": "20E"}, "mean_electronic_permittivity": 4.01}, "structure": {"cell": {"a": 6.278, "c": 8.883}, "sites": [["Mg", "4a", 0, 0.2371, 0], ["In", "4b", 0.5, 0.2374, 0], ["In", "4c", 0.2485, 0.2485, 0.375], ["O", "8d", 0.0137, 0.2434, 0.7644], ["O", "8d", 0.2447, 0.4752, 0.9946]], "relaxed_in": "r²SCAN", "starting_structure": "a calculated one from the Open Quantum Materials Database"}, "ground_state": {"method": "r²SCAN", "program": "dft", "energy_above_hull_meV_per_atom": 27, "magnetic_order": "none"}, "notes_on_the_results": {"notes": ["The line at 506 cm⁻¹ is 98% as strong as the strongest, so a small error could make them change places.", "In the vibration at 667 cm⁻¹, with the largest move of an atom taken as 0.1 Å, the first-order changes of length include −0.06 to +0.10 Å for In–O (2.06 to 2.19 Å long, and changing most at 2.06) and −0.05 to −0.04 Å for Mg–O (2.08 to 2.14 Å long, and changing most at 2.09).", "For the three strongest lines, the sites with at least 15% of the kinetic energy are: O1 (57%) and O2 (43%) in the A1 line at 667 cm⁻¹; O1 (93%) in the A1 line at 506 cm⁻¹; O2 (53%) and O1 (43%) in the E line at 552 cm⁻¹. An element's sites are numbered in the structure's order.", "With a least direct gap of only 2.12 eV in r²SCAN, the Raman strengths are rough, and in our test a gap of 1.2 eV gave ZnO the wrong strongest line. They grow fast as a gap narrows, so any error in the gap shows in them, and a laser of 2.33 eV that is near the real gap, or above it, gives other strengths, by resonance.", "A separate calculation of its harmonic spectrum, by frozen waves, found no imaginary mode at its own wavevectors."]}, "run_times": {"this_property": ["r²SCAN DFPT Γ-point phonons, permittivity and Born charges with their ground state (28 atoms, 75 k-points, further k-points of its own for the field's response): 3.3 min on 16 vCPUs (AMD EPYC).", "r²SCAN DFPT Raman tensors and χ⁽²⁾ with their ground state (28 atoms, 48 k-points, 144-point k-mesh for the density and further k-points of its own for the field's response): 6.4 min on 16 vCPUs (AMD EPYC).", "Together these used 2.6 vCPU-hours."]}}